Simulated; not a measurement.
{"formula": "ZnSe2O5", "space_group": "Pbcn", "property": "surface energy and band edges", "of": {"face": "(0 0 1)", "termination": "Se, with O at 0.09 Å beneath it as cut"}, "method": {"name": "r²SCAN on a slab, with HSE06 for the band edges that are marked so", "program": "dft", "known_error": "In our tests on ten faces, ionisation energies were on average 0.4 eV off in HSE06 and 0.8 in r²SCAN, and up to 1.1 and 1.7 too low (MgO), and seven faces' affinities 0.3 and 0.4 eV off on average, and up to 0.9 and 1.2; the surface energy is untested."}, "notes": ["The cut breaks 5.6 Zn–O (2.08 Å) bonds per nm², for the two new faces together.", "The slab is bare and stoichiometric. A learned potential (PET-OMat) chose its cut and starting positions, from which r²SCAN relaxed it, with its middle held. A reconstruction may have been missed.", "The remaining notes are on the crystal's structure and ground state.", "The gap in r²SCAN is typically 20 to 30% too narrow, by our tests."], "structure": {"cell": {"a": 6.801, "b": 10.436, "c": 6.055}, "sites": [["Zn", "4c", 0, 0.0597, 0.25], ["Se", "8d", 0.1319, 0.3453, 0.0296], ["O", "4c", 0, 0.4309, 0.25], ["O", "8d", 0.1579, 0.0668, 0.5448], ["O", "8d", 0.1951, 0.2097, 0.1569]], "relaxed_in": "r²SCAN", "starting_structure": "a calculated one from the Materials Project", "slab": {"atoms": 96, "thickness_A": 18.2, "surface_cell": {"a": 6.8, "b": 10.44, "gamma": 90.0}}}, "values": {"surface_energy_J_per_m2": 0.27, "ionisation_energy_eV": 6.09, "electron_affinity_eV": 2.57, "ionisation_energy_hse06_eV": 6.61, "electron_affinity_hse06_eV": 2.2, "gap_at_face_eV": 3.51, "tensile_surface_stress_averaged_over_directions_N_per_m": 0.8, "outer_atoms_move_out_from_slab_middle_A": {"Se": -0.03}}, "ground_state": {"method": "r²SCAN", "program": "dft", "energy_above_hull_meV_per_atom": 0, "magnetic_order": "none"}, "run_times": {"this_property": ["The learned potential PET-OMat, first guess at the structure, which DFT may not use (32 atoms): 10 s on 4 vCPUs (AMD EPYC).", "The learned potential PET-OMat, screening and relaxations of candidate slabs, 3 runs (at most 128 atoms): from 79 s (1 face) to 13 min (12 faces) on 16 vCPUs, summing to 19 min.", "r²SCAN relaxation in a fixed cell, 6 runs (cell with vacuum): from 13 s (32 atoms, 9 k-points, 6 steps) to 44 s (96 atoms, 6 k-points, 7 steps) on 16 vCPUs (AMD EPYC), summing to 3.0 min.", "r²SCAN single point, 6 runs (cell with vacuum): from 11 s (64 atoms, 4 k-points) to 44 s (96 atoms, 8 k-points) on 16 vCPUs, summing to 2.5 min.", "r²SCAN single point, 6 runs: from 17 s (32 atoms, 4 k-points, cell with vacuum) to 30 s (64 atoms, 2 k-points, cell with vacuum) on 4 vCPUs (AMD EPYC), summing to 2.3 min.", "r²SCAN single point with band energies, 3 runs (cell with vacuum): from 45 s (96 atoms, 6 k-points, bands at 14 k-points) to 76 s (96 atoms, 8 k-points, bands at 14 k-points) on 16 vCPUs (AMD EPYC), summing to 2.8 min.", "r²SCAN single point with band energies, 2 runs (32 atoms, 18 k-points, bands at 1 k-point): 14 to 15 s each on 4 vCPUs (AMD EPYC).", "HSE06 single point with band energies (32 atoms, 18 k-points, bands at 1 k-point): 40 s on 16 vCPUs (AMD EPYC).", "HSE06 single point, 3 runs (cell with vacuum): from 21 s (32 atoms, 4 k-points) to 78 s (64 atoms, 4 k-points) on 16 vCPUs, summing to 2.4 min.", "Together these used 8.3 vCPU-hours.", "These runs were for 3 cuts of its faces together."]}}